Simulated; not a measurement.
{"formula": "InAlO3", "space_group": "P6_3/mmc", "property": "point defect", "of": {"defect": "Mg on In's site"}, "method": {"name": "r²SCAN supercell at one k-point, searched from several starting structures in PBEsol, relaxed in VASP, given its energies by single points in our DFT code, corrected for its size, and set against HSE06's band edges", "program": "VASP 6.6.1 for the supercells' structures, with our DFT code for their energies, our DFT code for the band edges and the permittivity, and pydefect 0.10.1 for the correction", "known_error": "Twenty-four acceptors' levels were 0.26 eV from measured ones on average, and mostly too deep, and localised holes were up to 0.8 eV too deep; formation energies were 0.5 eV off for Schottky and Frenkel pairs, nearly all in halides, and a like calculation of neutral oxygen vacancies was 0.8 eV off. All those tests but the oxygen vacancies' had VASP's energies for the supercells, and not our DFT code's. The cells weren't relaxed again in our DFT code, which would usually change the energies only slightly. A capture's relaxation and emission peak are more sensitive to that."}, "notes": ["Charges from +1 to −1 were calculated, in a supercell of 90 atoms whose images lie 9.8 Å apart. There, at one mean-value k-point, away from Γ, VASP relaxed nine defect structures with PBEsol, and then, with r²SCAN, the best at each charge that the defect held. A relaxation stops, often at its first step in the second functional, once it is predicted to gain under 4 meV more in the first or 8 meV in the second, and that gain is counted. One that runs out of steps may have up to 50 meV left. The size correction (after Kumagai and Oba) uses a static permittivity of 8.9 to 11.7 by axis.", "The remaining notes are on the crystal's structure and ground state.", "The gap in r²SCAN is typically 20 to 30% too narrow, by our tests."], "caution": "Some of these results are doubtful; see the notes after them.", "structure": {"cell": {"a": 3.251, "c": 11.871}, "sites": [["In", "2a", 0, 0, 0], ["Al", "2c", "1/3", "2/3", 0.25], ["O", "2b", 0, 0, 0.25], ["O", "4f", "1/3", "2/3", 0.0917]], "relaxed_in": "r²SCAN", "starting_structure": "a calculated one from the Materials Project"}, "values": {"host_band_gap_eV": 4.05, "stable_charges": [0, -1], "further_charges_may_be_stable": true, "transition_levels": [{"charges": "0/-1", "above_valence_band_eV": 1.07, "below_conduction_band_eV": 2.98, "kind": "hole localised at the defect"}], "formation_energy_with_fermi_level_at_valence_band_top_eV": {"+1": null, "0": 1.89, "-1": 2.96}, "formation_energy_with_fermi_level_in_mid_gap_eV": 0.94, "growth_for_these_energies": {"favours_the_defect": "most", "chemical_potentials_from_elements_at_0_K_eV": {"Mg": -5.14, "In": -2.98}, "in_equilibrium_with": ["the phases into which the crystal would decompose, in its place", "O₂ gas at 1000 K and 1 bar", "solid Al₂O₃ from the Materials Project", "solid In₂O₃ from the Materials Project", "solid MgAl₂O₄ from the Materials Project"]}, "unpaired_electrons": {"0": 1, "-1": 0}, "capture_of_a_carrier": {"charge_before": 0, "captures": "electron", "zero_phonon_line_eV": 2.98, "relaxation_energy_eV": 1.08, "mean_phonon_energy_meV": 69, "huang_rhys_factor": 15.8, "classical_barrier_to_nonradiative_capture_eV": 0.83, "emission_peak_if_radiative_eV": 1.9, "emission_width_at_300_K_eV": 0.69}}, "ground_state": {"method": "r²SCAN", "program": "our DFT code", "energy_above_hull_meV_per_atom": 32, "magnetic_order": "none"}, "notes_on_the_results": {"notes": ["Aligned by the mean electrostatic potential, HSE06's valence-band top lies 0.84 eV below r²SCAN's, and its conduction-band bottom 0.17 eV above r²SCAN's, whose gap is 3.05 eV with the supercell's settings. Unless it is said below, a deep level stays put while those edges move, so its depth changes by that edge's shift.", "The formation energies and levels are from single points in our DFT code with r²SCAN, at the same k-point, on the structures that VASP relaxed: the perfect cell's and the defect's at charges of +1, 0 and −1, and also as the trapped hole distorts it. The elements' energies are our DFT code's too, as the chemical potentials are. The structures, the spins, the orbitals that decide which states count and the relaxation that follows a capture are VASP's. So are r²SCAN's own gap and band edges above, and the energy by which the perfect crystal traps a carrier, which therefore compares only roughly with the energies here.", "At the level (0/−1) the hole is localised on a single O (one with 3 Al neighbours). Its energy is taken from the orbital that it empties, in the distorted cell with that orbital filled, since r²SCAN would spread it out, and moves with the valence-band top from r²SCAN to HSE06. It isn't known whether the defect can turn positive, since no starting structure put a second hole into the first one's distortion.", "At a charge of −1, it has 6 O at 2.13 Å, where In had 6 O at 2.17 Å. At a charge of 0 the defect has the localised hole. 70% of its orbital is on one O, with 6% on another O nearby. The first O's 3 bonds to Al, of 1.88 Å, lengthen by between 0.08 and 0.10 Å.", "These energies put the crystal 32 meV per atom above its competing phases of other formulas, so it is taken as level with them, which narrows the chemical potentials' range or fixes them.", "At a charge of 0 the defect can capture an electron from the conduction-band bottom, which frees 2.98 eV. The atoms then move, by 1.9 amu^½ Å in mass-weighted distance, and give 1.08 eV to phonons, so the emission peaks at 1.90 eV. Of that relaxation, 0.29 eV is the correction for the cell's size, mostly for the ions' polarisation beyond it. The motion and its forces are only those within the cell. By the forces that set off that motion, the phonons' mean energy is 69 meV, and so the Huang–Rhys factor is 16. That makes the band 0.64 eV wide at half its height in the cold, and 0.69 eV at 300 K. The two states' parabolas cross 0.83 eV up, which is the classical barrier to capture without light. Any error in HSE06's gap passes into these energies. Stiff modes rule the phonons' mean energy, so the Huang–Rhys factor is a lower bound. In our tests in GaN, this method's emission peaks were 0.15 to 0.9 eV too low.", "By this method a hole also traps itself in the perfect crystal, by 0.68 eV, so no more than the rest of its depth binds it to the defect.", "O₂ is taken as no richer than at 1000 K and 1 bar, and all else is at 0 K. With the Fermi level less than 1.09 eV below the conduction-band bottom its energy is below zero, so it would form until it had pushed the Fermi level back.", "Only the nearest neighbours are listed, so longer bonds may be left out. HSE06 often makes so wide a gap too narrow, by a few tenths of an eV or, in the widest, by over 2 eV, so levels may lie further from one edge or both than is given, and one just inside the true gap may be missed. The edges' error also passes into the formation energies of charged states, and of those with a shallow or localised carrier.", "With two or more holes, this defect may have a lower structure than the search found, since two O atoms can then bond, and not every pair was tried. So the values that this is likeliest to change aren't given, and the others are for the structures that were found.", "The remaining notes are on the crystal's structure and ground state.", "An estimate puts this formula's other structure higher. It rests on a stored DFT result in our DFT code's r²SCAN+rVV10, shifted by a fit to the scale of our DFT code's r²SCAN. Only the shift depends on a structure that a learned potential relaxed."]}, "run_times": {"this_property": ["Our DFT code, r²SCAN single point, 6 runs: from 3 s (10 atoms, 98 k-points) to 2.4 min (90 atoms, 1 k-point, spin-polarised) on 4 vCPUs, summing to 5.9 min.", "Our DFT code, HSE06 single point with band energies (10 atoms, 72 k-points, bands at 1 k-point): 7 s on 16 vCPUs (AMD EPYC).", "Our DFT code, r²SCAN single point with band energies, 2 runs (10 atoms, 243 k-points): 6 s (bands at 4 k-points) and 8 s (bands at 19 k-points) on 4 vCPUs.", "Our DFT code, r²SCAN DFPT Γ-point phonons, permittivity and Born charges with their ground state (10 atoms, 98 k-points, further k-points of its own for the field's response): 20 s on 4 vCPUs (AMD EPYC 9R45).", "pydefect, finite-size charge corrections, 13 runs: 2 to 4 s each on 4 vCPUs, summing to 32 s.", "Its runs, timed or not, include those on the perfect crystal, and any on an element, but not those behind its hull of competing phases."]}}